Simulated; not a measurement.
{"formula": "C10H8CoN8O2", "space_group": "P-1", "property": "electric field gradients and quadrupole couplings", "method": {"name": "r²SCAN+rVV10", "program": "dft", "known_error": "In our tests on 74 crystals, none a known magnet or with a U, 83 quadrupole couplings lay typically 10% from the measured ones, but small ones can be far off, and in four salts with nearly degenerate d orbitals Fe's Mössbauer splittings were mostly 1.6 to 3 times too large."}, "notes": ["The gradients are for atoms at rest. Vzz is the tensor's principal value of largest size. A coupling is the size of eQVzz/h, for the isotope's tabulated quadrupole moment Q (Stone, IAEA, INDC(NDS)-0833, 2021). A site's number counts its element's sites in the structure's order.", "The gradients are those of the magnetic state, whose order, uneven filling of the orbitals or slight distortion can give a site a gradient or an asymmetry that the structure's symmetry forbids. Where it makes a site's atoms differ, the largest is given. An NQR line leaves out the hyperfine field of that order, which would split it.", "Our tests had no ²H, and no ¹⁴N in a molecule. Where water or a CH₃, NH₃ or NH₄ group turns, a measured coupling is an average, and can be far smaller.", "The remaining notes are on the crystal's structure and ground state.", "Without a U, the gap in r²SCAN+rVV10 of a compound with moments on an open d shell can be several times too narrow.", "r²SCAN+rVV10 can choose the wrong magnetic order, or give one to a crystal that really has none."], "caution": "Some of these results are doubtful; see the notes after them.", "structure": {"cell": {"a": 7.191, "b": 8.929, "c": 10.458, "alpha": 71.32, "beta": 72.94, "gamma": 69.03}, "sites": [["Co", "1a", 0, 0, 0], ["Co", "1g", 0, 0.5, 0.5], ["C", "2i", 0.0165, 0.3342, 0.8168], ["C", "2i", 0.0623, 0.9484, 0.7109], ["C", "2i", 0.1022, 0.7836, 0.5703], ["C", "2i", 0.1094, 0.3, 0.0162], ["C", "2i", 0.3898, 0.1629, 0.3595], ["C", "2i", 0.4058, 0.67, 0.8654], ["C", "2i", 0.482, 0.9295, 0.2476], ["C", "2i", 0.486, 0.0929, 0.2491], ["C", "2i", 0.4977, 0.4002, 0.2452], ["C", "2i", 0.4964, 0.4385, 0.7492], ["O", "2i", 0.3101, 0.371, 0.4676], ["O", "2i", 0.3132, 0.8861, 0.9691], ["N", "2i", 0.0003, 1.0079, 0.8054], ["N", "2i", 0.0122, 0.6006, 0.2942], ["N", "2i", 0.045, 0.2452, 0.9394], ["N", "2i", 0.076, 0.688, 0.5285], ["N", "2i", 0.1464, 0.8947, 0.6008], ["N", "2i", 0.166, 0.3392, 0.0908], ["N", "2i", 0.3961, 0.3123, 0.3587], ["N", "2i", 0.4089, 0.8213, 0.8635], ["H", "2i", 0.3056, 0.1009, 0.4525], ["H", "2i", 0.3204, 0.6084, 0.958], ["H", "2i", 0.3492, 0.6404, 0.2774], ["H", "2i", 0.368, 0.1596, 0.7476], ["H", "2i", 0.3735, 0.8862, 0.3366], ["H", "2i", 0.4202, 0.379, 0.8486], ["H", "2i", 0.417, 0.4555, 0.6684], ["H", "2i", 0.441, 0.9362, 0.1528]], "relaxed_in": "r²SCAN+rVV10", "starting_structure": "a measured one from the Crystallography Open Database"}, "values": {"sites": {"Co1": {"Vzz_1e21_V_per_m2": -16.3, "asymmetry": 0.21, "Vzz_axis": "at 18° to its shortest bond (to N)", "isotope": "59Co", "quadrupole_coupling_size_MHz": 166, "highest_NQR_line_MHz": 35.4}, "Co2": {"Vzz_1e21_V_per_m2": -13.3, "asymmetry": 0.81, "Vzz_axis": "at 37° to its shortest bond (to N)", "isotope": "59Co", "quadrupole_coupling_size_MHz": 135, "highest_NQR_line_MHz": 26.8}, "C1": {"Vzz_1e21_V_per_m2": -2.42, "asymmetry": 0.07}, "C2": {"Vzz_1e21_V_per_m2": -2.68, "asymmetry": 0.09}, "C3": {"Vzz_1e21_V_per_m2": -2.44, "asymmetry": 0.16}, "C4": {"Vzz_1e21_V_per_m2": -2.38, "asymmetry": 0.1}, "C5": {"Vzz_1e21_V_per_m2": -2.66, "asymmetry": 0.11}, "C6": {"Vzz_1e21_V_per_m2": -2.54, "asymmetry": 0.04}, "C7": {"Vzz_1e21_V_per_m2": 1.46, "asymmetry": 0.23}, "C8": {"Vzz_1e21_V_per_m2": -2.83, "asymmetry": 0.29}, "C9": {"Vzz_1e21_V_per_m2": -2.81, "asymmetry": 0.29}, "C10": {"Vzz_1e21_V_per_m2": 1.56, "asymmetry": 0.23}, "O1": {"Vzz_1e21_V_per_m2": 25.2, "asymmetry": 0.62, "isotope": "17O", "quadrupole_coupling_size_MHz": 15.6, "highest_NQR_line_MHz": 4.41}, "O2": {"Vzz_1e21_V_per_m2": 25.5, "asymmetry": 0.57, "isotope": "17O", "quadrupole_coupling_size_MHz": 15.8, "highest_NQR_line_MHz": 4.48}, "N1": {"Vzz_1e21_V_per_m2": 2.42, "asymmetry": 0.97, "isotope": "14N", "quadrupole_coupling_size_MHz": 1.2, "highest_NQR_line_MHz": 1.19}, "N2": {"Vzz_1e21_V_per_m2": 3.02, "asymmetry": 0.95, "isotope": "14N", "quadrupole_coupling_size_MHz": 1.49, "highest_NQR_line_MHz": 1.47}, "N3": {"Vzz_1e21_V_per_m2": 7.91, "asymmetry": 0.75, "isotope": "14N", "quadrupole_coupling_size_MHz": 3.91, "highest_NQR_line_MHz": 3.67}, "N4": {"Vzz_1e21_V_per_m2": -2.83, "asymmetry": 0.77, "isotope": "14N", "quadrupole_coupling_size_MHz": 1.4, "highest_NQR_line_MHz": 1.32}, "N5": {"Vzz_1e21_V_per_m2": 8.04, "asymmetry": 0.39, "isotope": "14N", "quadrupole_coupling_size_MHz": 3.97, "highest_NQR_line_MHz": 3.37}, "N6": {"Vzz_1e21_V_per_m2": -5.14, "asymmetry": 0.52, "isotope": "14N", "quadrupole_coupling_size_MHz": 2.54, "highest_NQR_line_MHz": 2.24}, "N7": {"Vzz_1e21_V_per_m2": 4.02, "asymmetry": 0.38, "isotope": "14N", "quadrupole_coupling_size_MHz": 1.99, "highest_NQR_line_MHz": 1.68}, "N8": {"Vzz_1e21_V_per_m2": 4.35, "asymmetry": 0.5, "isotope": "14N", "quadrupole_coupling_size_MHz": 2.15, "highest_NQR_line_MHz": 1.88}, "H1": {"Vzz_1e21_V_per_m2": 2.76, "asymmetry": 0.09, "isotope": "2H", "quadrupole_coupling_size_MHz": 0.191, "highest_NQR_line_MHz": 0.147}, "H2": {"Vzz_1e21_V_per_m2": 2.79, "asymmetry": 0.09, "isotope": "2H", "quadrupole_coupling_size_MHz": 0.193, "highest_NQR_line_MHz": 0.149}, "H3": {"Vzz_1e21_V_per_m2": 2.73, "asymmetry": 0.05, "isotope": "2H", "quadrupole_coupling_size_MHz": 0.189, "highest_NQR_line_MHz": 0.144}, "H4": {"Vzz_1e21_V_per_m2": 2.79, "asymmetry": 0.05, "isotope": "2H", "quadrupole_coupling_size_MHz": 0.193, "highest_NQR_line_MHz": 0.147}, "H5": {"Vzz_1e21_V_per_m2": 2.83, "asymmetry": 0.06, "isotope": "2H", "quadrupole_coupling_size_MHz": 0.195, "highest_NQR_line_MHz": 0.149}, "H6": {"Vzz_1e21_V_per_m2": 2.78, "asymmetry": 0.06, "isotope": "2H", "quadrupole_coupling_size_MHz": 0.192, "highest_NQR_line_MHz": 0.147}, "H7": {"Vzz_1e21_V_per_m2": 2.67, "asymmetry": 0.05, "isotope": "2H", "quadrupole_coupling_size_MHz": 0.185, "highest_NQR_line_MHz": 0.141}, "H8": {"Vzz_1e21_V_per_m2": 2.69, "asymmetry": 0.05, "isotope": "2H", "quadrupole_coupling_size_MHz": 0.186, "highest_NQR_line_MHz": 0.142}}}, "ground_state": {"method": "r²SCAN+rVV10", "program": "dft", "energy_above_hull_meV_per_atom": 370, "magnetic_order": "antiferromagnetic"}, "notes_on_the_results": {"notes": ["By Löwdin's projections, Co1's d orbitals hold 7.26 electrons, and dxy + dx²−y² − (dxz + dyz)/2 − dz² is −0.44, with z along the axis of Vzz; Co2's d orbitals hold 7.22 electrons, and dxy + dx²−y² − (dxz + dyz)/2 − dz² is −0.41, with z along the axis of Vzz. These counts move charge from anions to cations, so they compare only between sites with like neighbours, and to about 0.03 electron. A positive imbalance makes Vzz more positive, but uneven p orbitals, which aren't counted, often outweigh it.", "Where the asymmetry is near 1, Vzz's sign and axis say little.", "The remaining notes are on the crystal's structure and ground state.", "Its volume ends 6% smaller than in the measured structure from which it began."]}, "run_times": {"this_property": ["r²SCAN+rVV10 single point with electric field gradients (116 atoms, 40 k-points, spin-polarised): 8.6 min on 16 vCPUs (AMD EPYC).", "r²SCAN+rVV10 single point (116 atoms, 40 k-points, spin-polarised): 11 min on 16 vCPUs (AMD EPYC).", "Together these used 5.3 vCPU-hours."]}}